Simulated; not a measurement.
{"formula": "SrYF5", "space_group": "C2/c", "property": "point defect", "of": {"defect": "Y on Sr's site"}, "method": {"name": "HSE06 supercell at one k-point, with the atoms held where r²SCAN left them after a search in PBEsol, and corrected for its size", "program": "VASP 6.6.1, with our DFT code for the band gap and the permittivities, and pydefect 0.10.1 for the correction"}, "notes": ["Charges from +1 to −3 were calculated, in a supercell of 56 atoms whose images lie 9.8 Å apart. There, at one mean-value k-point, away from Γ, VASP relaxed 20 defect structures with PBEsol, and then, with r²SCAN, the best at each charge that the defect held. A relaxation stops, often at its first step in the second functional, once it is predicted to gain under 4 meV more in the first or 8 meV in the second, and that gain is counted. One that runs out of steps may have up to 50 meV left. The size correction (after Kumagai and Oba) uses a static permittivity of 8 to 32 by axis.", "This Y has its usual valence at a charge of +1, so at −2 the last electrons may be trapped on the host's atoms beside it. Only the nearest neighbours are listed, so longer bonds may be left out.", "The remaining notes are on the crystal's structure and ground state.", "The gap of a halide in r²SCAN is typically 25 to 35% too narrow, by our tests."], "caution": "Some of these results are doubtful; see the notes after them.", "structure": {"cell": {"a": 4.289, "b": 15.66, "c": 5.673, "beta": 93.2}, "sites": [["Sr", "4e", 0, 0.1766, 0.25], ["Y", "4e", 0, 0.4239, 0.25], ["F", "4e", 0, 0.8757, 0.25], ["F", "8f", 0.0081, 0.3106, 0.0007], ["F", "8f", 0.2354, 0.4617, 0.6028]], "relaxed_in": "r²SCAN", "starting_structure": "a calculated one, made by putting other elements into a structure from the Materials Project or the Crystallography Open Database and relaxing it with the learned potential PET-OMat"}, "values": {"host_band_gap_eV": 9.48, "stable_charges": [1, 0, -1, -2], "transition_levels": [{"charges": "+1/0", "above_valence_band_eV": 8.36, "below_conduction_band_eV": 1.12}, {"charges": "0/-1", "above_valence_band_eV": 8.76, "below_conduction_band_eV": 0.72}, {"charges": "-1/-2", "above_valence_band_eV": 9.18, "below_conduction_band_eV": 0.31}]}, "ground_state": {"method": "r²SCAN", "program": "our DFT code", "energy_above_hull_meV_per_atom": 16, "magnetic_order": "none"}, "notes_on_the_results": {"notes": ["VASP then ran HSE06 on five of the defect's structures and on the perfect cell, with the atoms held. Those are the states that were stable in r²SCAN or might become so, and the hybrid hasn't tested any other charge. The valence-band top is the perfect cell's highest level, moved by r²SCAN's step from its k-point to the true top, and the gap of 9.5 eV is HSE06's by our DFT code.", "As the Fermi level rises through the gap, the defect's charge goes from +1 to 0, then −1, then −2. (+1/0) lies 8.36 eV above the valence-band top and 1.12 eV below the conduction-band bottom. (0/−1) lies 8.76 eV above the valence-band top and 0.72 eV below the conduction-band bottom. (−1/−2) lies 9.18 eV above the valence-band top and 0.31 eV below the conduction-band bottom.", "Counting from the valence-band top, the study from r²SCAN's energies, in the same gap, has (+1/0) at 8.24 eV; (0/−1) at 8.70 eV; (−1/−2) at 9.03 eV.", "At a charge of +1, it has 9 F at 2.30 to 2.50 Å, where Sr had 10 F at 2.53 to 2.95 Å (of which 1 F is now 3.28 Å away). At a charge of 0, with one unpaired electron and 92% of the atoms' spin on two Y, it has 7 F at 2.31 to 2.49 Å, where Sr had 10 F at 2.53 to 2.95 Å (of which 3 F are now 3.21 to 3.53 Å away), and lies 0.6 Å off the site. At a charge of −1, it has 7 F at 2.29 to 2.71 Å, where Sr had 10 F at 2.53 to 2.95 Å (of which 3 F are now 3.44 to 3.62 Å away), and lies 0.8 Å off the site. At a charge of −2, with one unpaired electron and 84% of the atoms' spin on two Y, it has 7 F at 2.29 to 2.63 Å, where Sr had 10 F at 2.53 to 2.95 Å (of which 3 F are now 3.46 to 3.67 Å away), and lies 0.7 Å off the site.", "In the study in r²SCAN, the last electron at a charge of −1 and −2 is bound hardly more deeply, if at all, than one that traps itself in the perfect crystal, which gains 1.15 eV with its self-interaction avoided. So it may belong or pass to the host, and those charges may not be stable. HSE06 often makes so wide a gap too narrow, by a few tenths of an eV or, in the widest, by over 2 eV, so levels may lie further from one edge or both than is given, and one just inside the true gap may be missed."], "on_the_method": {"known_error": "This sort of defect wasn't checked systematically, but donors' levels deeper than 0.1 eV were 0.3 eV from measured ones on average, and anion vacancies' 0.5 eV."}}, "run_times": {"this_property": ["Our DFT code, r²SCAN single point (14 atoms, 48 k-points): 7 s on 4 vCPUs (AMD EPYC).", "Our DFT code, HSE06 single point with band energies (14 atoms, 36 k-points, bands at 3 k-points): 39 s on 16 vCPUs (AMD EPYC).", "Our DFT code, r²SCAN single point with band energies (14 atoms, 108 k-points, bands at 4 k-points): 11 s on 4 vCPUs (AMD EPYC).", "Our DFT code, r²SCAN DFPT Γ-point phonons, permittivity and Born charges with their ground state (14 atoms, 48 k-points, further k-points of its own for the field's response): 29 s on 16 vCPUs (AMD EPYC).", "pydefect, finite-size charge corrections, 24 runs: 2 to 3 s each on 4 vCPUs, summing to 53 s.", "Its runs, timed or not, include those on the perfect crystal, and the semilocal search for the defect's structures."]}}